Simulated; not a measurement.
{"formula": "Y", "space_group": "Fmm2", "property": "plasma frequency and Fermi velocity", "method": {"name": "r²SCAN", "program": "The DFT code and BoltzTraP2 26.3.1", "known_error": "In our tests on 28 metals, its plasma frequencies missed the measured ones by 13% in the median and were mostly too high, most of all in the magnets Fe and FeSn, at 1.7 and 2.6 times the measured."}, "notes": ["BoltzTraP2 interpolated the bands from 792 irreducible k-points. The sums over the Fermi surface are at 300 K, without spin–orbit coupling. The plasma frequency is Drude's, unscreened. All electrons are taken to have one mean free path λ, which isn't calculated. Correlations that make electrons heavier are left out.", "These are the figures of the magnetic order that is given, and can change much with that order."], "caution": "The crystal's structure or ground state is in some doubt; see the notes after the results.", "values": {"plasma_frequency_eV": 2.31, "rms_fermi_velocity_1e5_m_per_s": 2.45, "resistivity_times_mean_free_path_1e-16_ohm_m2": 25.1, "lowest_plasma_frequency_eV": 0.57, "highest_plasma_frequency_eV": 2.94, "resistivity_times_mean_free_path_along_best_axis_1e-16_ohm_m2": 15.5, "resistivity_times_mean_free_path_along_worst_axis_1e-16_ohm_m2": 334}, "structure": {"cell": {"a": 3.691, "b": 17.63, "c": 6.181}, "sites": [["Y", "4a", 0, 0, 0], ["Y", "8c", 0, 0.1641, 0.3399]], "relaxed_in": "r²SCAN", "starting_structure": "a calculated one from the Open Quantum Materials Database"}, "ground_state": {"method": "r²SCAN", "program": "dft", "energy_above_hull_meV_per_atom": 49, "magnetic_order": "antiferromagnetic"}, "notes_on_the_results": {"notes": ["The plasma frequency is 2.94 eV along c, 2.65 along a and 0.57 along b, with a root mean square of 2.31. On their own k-mesh, these sums have 1.14 states per eV and atom at the Fermi level.", "The resistivity times λ is 15.5 × 10⁻¹⁶ Ω m² along c, 19.3 along a and 334 along b, with a harmonic mean of 25.1.", "The remaining notes are on the crystal's structure and ground state.", "Another structure of this formula, a measured one (COD 9010984) in space group P6_3/mmc, lies 49 meV per atom below the crystal.", "DFT often gives a metal weak moments that the real one lacks, so this one's may not be real.", "In its magnetic order, a distortion shifts atoms by up to 0.01 Å, which is averaged out in the structure that is given."]}, "run_times": {"this_property": ["r²SCAN single point with band energies, 8 runs (12 atoms, 576 k-points, spin-polarised): from 1.7 min to 5.5 min (both of those: bands at 320 k-points) on 16 vCPUs, summing to 28 min.", "BoltzTraP2, band interpolation and Boltzmann transport, 4 runs (12 atoms, 26 bands): from 5 s (58 irreducible k-points) to 10 s (792 irreducible k-points) on 4 vCPUs (AMD EPYC), summing to 27 s.", "Together these used 7.6 vCPU-hours."]}}